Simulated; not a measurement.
{"series": "CH3CHCHCCH* → CH3CCHCCH* + H*, on the clean faces of conductors", "what_changes": "the face", "about": "These values are gathered from the members' own records, and the series may have further members that aren't given here. A pair of members is compared in the methods that have both. The methods disagree on it if two put it in opposite orders, each by more than any stated margin, and it's otherwise too close to tell if one is within that margin. Signs are counted likewise. A percentage is null where the mean size is within the margin. Agreement between methods doesn't show that they're right.", "quantities": [{"quantity": "the reaction's energy, in eV", "methods_and_checks": ["Plane-wave PAW DFT. rev-vdW-DF2 made the structures and vibrations, from starts that learned potentials proposed, and r²SCAN+rVV10, optB88-vdW and RPBE are single points on those structures. optB88-vdW is close kin to rev-vdW-DF2, so their agreement shows little, and RPBE has no dispersion, so it binds large fragments too weakly. A star marks what is adsorbed. Each fragment is alone in its cell on a clean face, where a film that grows is crowded and rough. Energies are electronic, with no zero-point energy unless they say so. Against 9 binding energies of H, O and small molecules on Ru, Rh and Ir, derived from measurements, the mean absolute error was 0.33 eV (29% of the mean size) in rev-vdW-DF2, 0.49 (43%) in r²SCAN+rVV10, 0.33 (29%) in optB88-vdW and 0.29 (25%) in RPBE. In rev-vdW-DF2, all of them were too strong. RPBE's error is mostly that of NH₃ and two alkanes, which it binds too weakly or not at all. In rev-vdW-DF2, 7 differences between them of over 0.2 eV (0.61 on average) were 25% off, and 100% had the right sign. So rev-vdW-DF2 missed our pass mark (0.2 eV and 25%, with differences under 50% off and 85% right in sign). Trends between faces are barely tested. No measured case had a halogen, a precursor or a large ligand, or was on Mo or a compound."], "members": [{"member": "IrAl(110)", "rev-vdW-DF2": -0.08, "r²SCAN+rVV10": -0.19, "optB88-vdW": -0.03, "RPBE": -0.06}, {"member": "Mo(321)", "rev-vdW-DF2": -0.64, "r²SCAN+rVV10": -0.67, "optB88-vdW": -0.68, "RPBE": -0.76}], "agreement": {"margin": 0.05, "all methods but RPBE": {"on_each_member's_sign": {"agree": 1, "disagree": 0, "too_close_to_tell": 1}, "on_each_pair's_order": {"agree": 1, "disagree": 0}}, "all methods": {"on_each_member's_sign": {"agree": 1, "disagree": 0, "too_close_to_tell": 1}, "on_each_pair's_order": {"agree": 1, "disagree": 0}}, "r²SCAN+rVV10 against rev-vdW-DF2": {"on_each_member's_sign": {"agree": 2, "disagree": 0}, "on_each_pair's_order": {"agree": 1, "disagree": 0}, "mean_difference": -0.07, "mean_absolute_difference_as_percent_of_the_mean_size": 19.4, "mean_absolute_difference_in_changes_between_members_as_percent_of_their_mean_size": 14.3}, "optB88-vdW against rev-vdW-DF2": {"on_each_member's_sign": {"agree": 1, "disagree": 0, "too_close_to_tell": 1}, "on_each_pair's_order": {"agree": 1, "disagree": 0}, "mean_difference": 0.005, "mean_absolute_difference_as_percent_of_the_mean_size": 12.5, "mean_absolute_difference_in_changes_between_members_as_percent_of_their_mean_size": 16.1}, "RPBE against rev-vdW-DF2": {"on_each_member's_sign": {"agree": 2, "disagree": 0}, "on_each_pair's_order": {"agree": 1, "disagree": 0}, "mean_difference": -0.05, "mean_absolute_difference_as_percent_of_the_mean_size": 19.4, "mean_absolute_difference_in_changes_between_members_as_percent_of_their_mean_size": 25.0}}}, {"quantity": "the barrier, as the rise from the reactants to the highest of them, the top and the products, in eV", "methods_and_checks": ["Plane-wave PAW DFT. rev-vdW-DF2 made the structures and vibrations, from starts that learned potentials proposed, and r²SCAN+rVV10, optB88-vdW and RPBE are single points on those structures. optB88-vdW is close kin to rev-vdW-DF2, so their agreement shows little, and RPBE has no dispersion, so it binds large fragments too weakly. A star marks what is adsorbed. Each fragment is alone in its cell on a clean face, where a film that grows is crowded and rough. Energies are electronic, with no zero-point energy unless they say so. Against 15 barriers of small molecules on Ru, Rh, Ir and NiAl, derived from measurements (three are those of functionals that match molecular beams, one of them RPBE), the mean absolute error was 0.41 eV (46% of the mean size) in rev-vdW-DF2, 0.50 (55%) in r²SCAN+rVV10, 0.35 (39%) in optB88-vdW and 0.16 (18%) in RPBE. On average rev-vdW-DF2 put the 7 from the gas 0.56 eV (77%) too low, the 5 splittings on the surface 0.29 eV (31%) too low and the 3 recombinations 0.28 eV (22%) too high. In rev-vdW-DF2, 29 differences between them of over 0.2 eV (0.87 on average) were 58% off, and 86% had the right sign. So rev-vdW-DF2 missed our pass mark (0.2 eV and 25%, with differences under 50% off and 85% right in sign). RPBE met it. Trends between faces are barely tested. No measured case had a halogen, a precursor or a large ligand, or was on Mo or a silicide."], "members": [{"member": "IrAl(110)", "rev-vdW-DF2": 0.78, "r²SCAN+rVV10": 0.77, "optB88-vdW": 0.8, "RPBE": 0.77}, {"member": "Mo(321)", "rev-vdW-DF2": 0.41, "r²SCAN+rVV10": 0.47, "optB88-vdW": 0.45, "RPBE": 0.51}], "agreement": {"margin": 0.05, "all methods but RPBE": {"on_each_member's_sign": {"agree": 2, "disagree": 0}, "on_each_pair's_order": {"agree": 1, "disagree": 0}}, "all methods": {"on_each_member's_sign": {"agree": 2, "disagree": 0}, "on_each_pair's_order": {"agree": 1, "disagree": 0}}, "r²SCAN+rVV10 against rev-vdW-DF2": {"on_each_member's_sign": {"agree": 2, "disagree": 0}, "on_each_pair's_order": {"agree": 1, "disagree": 0}, "mean_difference": 0.025, "mean_absolute_difference_as_percent_of_the_mean_size": 5.9, "mean_absolute_difference_in_changes_between_members_as_percent_of_their_mean_size": 18.9}, "optB88-vdW against rev-vdW-DF2": {"on_each_member's_sign": {"agree": 2, "disagree": 0}, "on_each_pair's_order": {"agree": 1, "disagree": 0}, "mean_difference": 0.03, "mean_absolute_difference_as_percent_of_the_mean_size": 5.0, "mean_absolute_difference_in_changes_between_members_as_percent_of_their_mean_size": 5.4}, "RPBE against rev-vdW-DF2": {"on_each_member's_sign": {"agree": 2, "disagree": 0}, "on_each_pair's_order": {"agree": 1, "disagree": 0}, "mean_difference": 0.045, "mean_absolute_difference_as_percent_of_the_mean_size": 9.2, "mean_absolute_difference_in_changes_between_members_as_percent_of_their_mean_size": 29.7}}}]}